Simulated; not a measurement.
{"material": "ZrC on CdS(0001)", "family": "semiconductors under one contact", "design": {"semiconductor": "CdS", "face": "(0001)", "contact": "ZrC"}, "name": "ZrC on CdS(0001)", "semiconductor": "CdS", "semiconductor_face": "(0001)", "contact": "ZrC", "contact_structure": "rock salt", "contact_space_group": "Fm-3m", "spin": "none, so any magnetic order is left out", "terminating_element": null, "segregated_element": null, "method": "Periodic cells of alternating semiconductor and contact, each with two interfaces and its own orientation of the contact, which takes the strain. The learned potential PET-MAD chose each cell's endings and arrangement. Our DFT code then relaxed all but the semiconductor's middle in r²SCAN (PAW, 480 eV). A barrier joins r²SCAN's Fermi level to the bulk's HSE06 band edges through the electrostatic potential in that middle, with spin–orbit coupling in the valence edge. It is the named face's, and the interface energy is the mean of that face's and the opposite one's. The interface energy is against the bulk semiconductor and the strained contact, whose strain energy is the learned potential's, at the chemical potentials given, which are in the middle of any range that is left free, and against the pure element for any added atoms. That with no reservoir has each cell at the potentials that favour it least, of those that the two crystals allow. A relaxation has settled once its forces are under 0.12 eV/Å and the next step promises under 0.03 eV, or once they are under 0.35 eV/Å and two steps have gained under 0.03 eV.", "check_against_measurements": {"summary": "The calculated electron barriers were compared with 84 published values, for cleanly laid metals and a few silicides on 16 semiconductors, and their difference between two semiconductors under one contact was 0.42 eV off (root mean square), or 0.38 eV without two partly finished cases. Diamond, SiC, GaN and ZnO were then set aside, as their barriers had been 0.6 to 1.2 eV off in separate checks of changing the contact, and on the other eleven it was 0.30 eV off, against 0.58 eV for predicting none, with barriers that were 0.16 eV too low on average, and nearly 0.4 eV on ZnS, ZnTe and CdTe. The difference between two contacts on one III–V crystal was worse than predicting none, and so was that between two nitrides or other such compounds on Si or Ge. On Ge, counting a later comparison, six of the seven contacts that were calculated under 0.35 eV measure 0.49 to 0.60. The ordered alloys, InAs, GaSb, AlSb, AlP, BP, BAs, BeTe, CdSe, the polar faces of CdS, compound contacts on any of these but Si and Ge, hole barriers, interface energies and the effect of changing the face are unchecked.", "properties": {"electron barrier": {"bar": "missed, with an error in a change of 0.42 eV, against a bar of 0.40 and 1.50 for predicting no change, once two partly finished cases are counted", "least_change_taken_as_resolved": "0.45 eV"}}, "failed": {"a barrier's change between two contacts on one III–V crystal": "an error in a change of 0.22 eV, against a bar of 0.40 and 0.17 for predicting no change", "a barrier's change between two nitrides or other such compounds on Si or Ge": "an error in a change of 0.36 eV, against a bar of 0.40 and 0.26 for predicting no change"}}, "notes": ["on this polar face the barrier is rough, as the potential's slope in the semiconductor's middle is followed in a straight line to the face", "every interface is clean and at 0 K; the search lets the outer 3 to 4 Å of each crystal mix, which for a reactive metal can take up most or all of the contact, as that may be only 11 Å thick", "the search is short and can miss the lowest arrangement, and the barriers have no image lowering or band bending", "the k-mesh is shifted to leave out the zone's centre, so states at a band's very edge aren't sampled; a negative barrier means that the Fermi level lies in the band, and its size is rough", "VASP supplied the band edges' small steps from the k-mesh to the true extrema, and the spin–orbit shift", "the search could add or remove outer atoms, so the element that meets the contact needn't be the one that usually ends this face"], "caution": "Some of these results are doubtful; see the notes after them.", "electron_barrier_eV": 0.05, "hole_barrier_eV": 2.11, "hse06_band_gap_eV": 2.16, "interface_energy_J_per_m2": -0.57, "interface_energy_with_no_reservoir_J_per_m2": 1.03, "values_are": "means over the cells", "cells_without_a_result": 0, "barrier_standard_error_eV": 0.14, "barrier_standard_error_is": "from the 0.14 eV by which such a contact's cells usually scatter", "chemical_potentials_against_the_elements_eV": {"Cd": -0.81, "S": -0.81, "Zr": -1.07, "C": -1.07}, "cells": [{"contact_face": "(111)", "contact_strains_percent": [-4.4, -4.4], "area_angstrom2": 105.4, "formula": "C48Cd48S57Zr61", "electron_barrier_eV": 0.05, "hole_barrier_eV": 2.11, "interface_energy_J_per_m2": -0.57, "rough_electron_barrier_at_the_opposite_face_eV": -0.29, "k_mesh": [4, 4, 1], "largest_force_eV_per_angstrom": 0.097, "relaxation_settled": true, "thickest_mixed_layer_angstrom": 1.2, "contact_atoms": 109, "contact_atoms_over_3.6_angstrom_from_the_semiconductors": 63, "structure_from_the_learned_potential": {"lattice_angstrom": [[-2.085, 10.835, 0.0], [-8.341, -7.223, 0.0], [4.802, -0.671, 38.341]], "species": ["Zr", "Zr", "Zr", "Zr", "Zr", "Zr", "Zr", "Zr", "Zr", "Zr", "Zr", "Zr", "C", "C", "C", "C", "C", "C", "C", "C", "C", "C", "C", "C", "Zr", "Zr", "Zr", "Zr", "Zr", "Zr", "Zr", "Zr", "Zr", "Zr", "Zr", "Zr", "S", "S", "S", "S", "S", "S", "S", "Cd", "Cd", "Cd", "Cd", "Cd", "Zr", "Cd", "S", "S", "S", "S", "S", "S", "S", "Cd", "Cd", "Cd", "Cd", "Cd", "Cd", "Cd", "S", "S", "S", "S", "S", "S", "S", "Cd", "Cd", "Cd", "Cd", "Cd", "Cd", "Cd", "S", "S", "S", "S", "S", "S", "S", "Cd", "Cd", "Cd", "Cd", "Cd", "Cd", "Cd", "S", "S", "S", "S", "S", "S", "S", "Cd", "Cd", "Cd", "Cd", "Cd", "Cd", "Cd", "S", "S", "S", "S", "S", "S", "S", "Cd", "Cd", "Cd", "Cd", "Cd", "Cd", "Cd", "S", "S", "S", "S", "S", "S", "S", "Cd", "Cd", "Cd", "Cd", "Cd", "Cd", "Cd", "S", "S", "S", "S", "S", "S", "S", "S", "Zr", "Zr", "Zr", "Zr", "Zr", "Zr", "Zr", "Zr", "Zr", "Zr", "Zr", "Zr", "C", "C", "C", "C", "C", "C", "C", "C", "C", "C", "C", "C", "Zr", "Zr", "Zr", "Zr", "Zr", "Zr", "Zr", "Zr", "Zr", "Zr", "Zr", "Zr", "C", "C", "C", "C", "C", "C", "C", "C", "C", "C", "C", "C", "Zr", "Zr", "Zr", "Zr", "Zr", "Zr", "Zr", "Zr", "Zr", "Zr", "Zr", "Zr", "C", "C", "C", "C", "C", "C", "C", "C", "C", "C", "C", "C"], "cartesian_positions_angstrom": [[-7.6, -6.564, -16.865], [-1.345, 3.075, -16.867], [-5.497, -0.538, -16.859], [-6.549, -3.55, -16.86], [-4.472, 2.471, -16.859], [-2.374, 0.052, -16.857], [-8.64, -1.143, -16.849], [-7.591, 1.862, -16.848], [-6.555, 4.881, -16.847], [-2.384, 8.473, -16.835], [-3.411, -2.956, -16.833], [-3.428, 5.484, -16.834], [-7.952, -4.76, -15.423], [-2.722, 1.868, -15.405], [-7.947, 3.675, -15.389], [-3.757, -1.157, -15.385], [-6.908, -1.741, -15.38], [-1.679, 4.88, -15.383], [-5.861, 1.266, -15.372], [-0.63, -0.552, -15.371], [-4.823, -4.15, -15.369], [-8.967, 0.652, -15.358], [-4.84, 4.274, -15.361], [-3.765, 7.276, -15.35], [-9.334, 2.458, -14.187], [-5.144, -2.336, -14.177], [-6.232, -5.369, -14.172], [-8.29, -2.976, -14.173], [-4.087, 0.683, -14.167], [-1.0, 1.272, -14.166], [-3.106, 3.688, -14.167], [-7.225, 0.019, -14.14], [-6.197, 3.088, -14.12], [-2.028, 6.67, -14.069], [-2.026, -1.743, -14.064], [-5.166, 6.103, -14.058], [-2.312, 0.127, -12.291], [-8.522, -1.333, -12.294], [-4.425, 2.416, -12.298], [-6.736, 4.956, -12.297], [-3.669, -2.853, -12.208], [-3.381, 5.317, -12.21], [-2.157, 8.631, -12.197], [-6.602, -3.632, -11.617], [-7.846, -6.61, -11.557], [-1.565, 3.086, -11.564], [-5.065, -0.352, -11.515], [-7.988, 0.808, -11.124], [-3.805, 7.328, -11.033], [-6.489, 2.955, -10.846], [-6.307, -3.57, -9.067], [-2.052, 3.49, -9.058], [-8.322, -7.164, -9.054], [-4.279, -0.06, -9.046], [-8.434, 0.015, -8.769], [-4.15, 7.238, -8.59], [-6.229, 3.613, -8.518], [-2.112, -1.017, -8.053], [-4.089, 2.296, -8.041], [-6.413, 6.085, -8.026], [-8.31, -4.814, -8.024], [-6.312, -1.205, -8.02], [-2.031, 5.797, -8.008], [-8.465, 2.44, -7.977], [-8.341, -4.816, -5.5], [-2.085, 6.019, -5.5], [-6.256, -1.204, -5.5], [-8.341, 2.408, -5.5], [-2.085, -1.204, -5.5], [-4.17, 2.408, -5.5], [-6.256, 6.019, -5.5], [-6.256, -3.612, -4.666], [-8.341, 0.0, -4.666], [-4.17, 0.0, -4.666], [-6.256, 3.612, -4.666], [0.0, 0.0, -4.666], [-2.085, 3.612, -4.666], [-4.17, 7.223, -4.666], [-6.256, -3.612, -2.112], [-8.341, 0.0, -2.112], [-4.17, 0.0, -2.112], [-6.256, 3.612, -2.112], [0.0, 0.0, -2.112], [-2.085, 3.612, -2.112], [-4.17, 7.223, -2.112], [-8.341, -4.816, -1.277], [-2.085, 6.019, -1.277], [-6.256, -1.204, -1.277], [-8.341, 2.408, -1.277], [-2.085, -1.204, -1.277], [-4.17, 2.408, -1.277], [-6.256, 6.019, -1.277], [-8.341, -4.816, 1.277], [-2.085, 6.019, 1.277], [-6.256, -1.204, 1.277], [-8.341, 2.408, 1.277], [-2.085, -1.204, 1.277], [-4.17, 2.408, 1.277], [-6.256, 6.019, 1.277], [-6.256, -3.612, 2.112], [-8.341, 0.0, 2.112], [-4.17, 0.0, 2.112], [-6.256, 3.612, 2.112], [0.0, 0.0, 2.112], [-2.085, 3.612, 2.112], [-4.17, 7.223, 2.112], [-6.256, -3.612, 4.666], [-8.341, 0.0, 4.666], [-4.17, 0.0, 4.666], [-6.256, 3.612, 4.666], [0.0, 0.0, 4.666], [-2.085, 3.612, 4.666], [-4.17, 7.223, 4.666], [-8.341, -4.816, 5.5], [-2.085, 6.019, 5.5], [-6.256, -1.204, 5.5], [-8.341, 2.408, 5.5], [-2.085, -1.204, 5.5], [-4.17, 2.408, 5.5], [-6.256, 6.019, 5.5], [-8.347, -4.804, 8.037], [-8.343, 2.393, 8.036], [-6.235, 6.02, 8.037], [-2.081, 6.017, 8.089], [-2.068, -1.216, 8.095], [-6.271, -1.215, 8.094], [-4.165, 2.424, 8.095], [-8.327, -7.194, 8.796], [-6.231, -3.64, 8.797], [-6.283, 3.606, 8.797], [-4.17, -0.003, 8.83], [-8.345, 0.014, 8.924], [-4.174, 7.209, 8.93], [-2.067, 3.609, 8.929], [-6.355, 4.094, 11.346], [-6.64, -3.941, 11.345], [-9.966, 3.435, 11.345], [-5.221, 7.494, 11.357], [-1.797, 2.558, 11.36], [-7.594, 0.769, 11.359], [-4.184, -0.006, 11.402], [-2.098, 6.007, 11.435], [-8.007, 2.976, 13.07], [-8.025, -5.411, 13.07], [-6.939, 6.022, 13.072], [-3.818, -1.789, 13.26], [-2.821, 1.197, 13.261], [-5.908, 0.568, 13.261], [-3.795, 6.616, 13.287], [-1.772, 4.237, 13.286], [-9.065, -0.046, 13.286], [-2.802, 9.618, 13.287], [-6.962, -2.404, 13.288], [-4.868, 3.598, 13.288], [-8.351, 4.806, 14.32], [-6.263, 2.408, 14.419], [-1.047, 0.585, 14.42], [-5.233, -3.021, 14.42], [-9.408, 1.807, 14.426], [-8.334, -3.615, 14.426], [-5.225, 5.39, 14.426], [-7.31, -0.595, 14.509], [-3.125, 2.991, 14.508], [-4.196, 8.41, 14.51], [-4.182, -0.01, 14.569], [-2.096, 6.01, 14.614], [-9.733, 3.613, 15.897], [-6.627, 4.207, 15.898], [-6.61, -4.234, 15.898], [-5.583, 7.205, 15.945], [-1.388, 2.394, 15.945], [-7.66, 1.208, 15.946], [-4.527, 1.795, 15.964], [-5.573, -1.212, 15.965], [-2.445, -0.613, 15.965], [-2.448, 7.819, 15.976], [-8.695, -1.812, 15.977], [-3.487, 4.8, 15.977], [-8.006, 3.008, 17.286], [-6.956, -2.434, 17.316], [-7.997, -5.429, 17.285], [-2.779, 9.635, 17.316], [-3.841, 6.615, 17.322], [-9.039, -0.004, 17.324], [-1.749, 4.195, 17.324], [-2.787, 1.199, 17.318], [-3.831, -1.823, 17.318], [-6.968, 6.004, 17.284], [-4.894, 3.603, 17.315], [-5.926, 0.591, 17.318], [-1.049, 0.598, 18.714], [-2.095, 6.012, 18.729], [-3.144, 3.0, 18.722], [-4.182, -0.011, 18.726], [-5.225, -3.024, 18.714], [-4.177, 8.423, 18.721], [-5.232, 5.41, 18.711], [-6.273, 2.398, 18.714], [-7.308, -0.616, 18.726], [-8.351, -3.625, 18.717], [-8.353, 4.808, 18.702], [-9.388, 1.802, 18.717], [-9.739, 3.605, 20.12], [-8.7, -1.82, 20.128], [-1.406, 2.399, 20.125], [-2.439, -0.61, 20.125], [-5.57, 7.216, 20.118], [-2.437, 7.819, 20.124], [-3.492, 4.807, 20.121], [-4.534, 1.789, 20.122], [-5.574, -1.219, 20.129], [-6.62, -4.223, 20.116], [-6.619, 4.204, 20.112], [-7.653, 1.188, 20.129]]}, "structure_relaxed_in_r2scan": {"lattice_angstrom": [[-2.085, 10.835, 0.0], [-8.341, -7.223, 0.0], [4.805, -0.672, 38.301]], "species": ["Zr", "Zr", "Zr", "Zr", "Zr", "Zr", "Zr", "Zr", "Zr", "Zr", "Zr", "Zr", "C", "C", "C", "C", "C", "C", "C", "C", "C", "C", "C", "C", "Zr", "Zr", "Zr", "Zr", "Zr", "Zr", "Zr", "Zr", "Zr", "Zr", "Zr", "Zr", "S", "S", "S", "S", "S", "S", "S", "Cd", "Cd", "Cd", "Cd", "Cd", "Zr", "Cd", "S", "S", "S", "S", "S", "S", "S", "Cd", "Cd", "Cd", "Cd", "Cd", "Cd", "Cd", "S", "S", "S", "S", "S", "S", "S", "Cd", "Cd", "Cd", "Cd", "Cd", "Cd", "Cd", "S", "S", "S", "S", "S", "S", "S", "Cd", "Cd", "Cd", "Cd", "Cd", "Cd", "Cd", "S", "S", "S", "S", "S", "S", "S", "Cd", "Cd", "Cd", "Cd", "Cd", "Cd", "Cd", "S", "S", "S", "S", "S", "S", "S", "Cd", "Cd", "Cd", "Cd", "Cd", "Cd", "Cd", "S", "S", "S", "S", "S", "S", "S", "Cd", "Cd", "Cd", "Cd", "Cd", "Cd", "Cd", "S", "S", "S", "S", "S", "S", "S", "S", "Zr", "Zr", "Zr", "Zr", "Zr", "Zr", "Zr", "Zr", "Zr", "Zr", "Zr", "Zr", "C", "C", "C", "C", "C", "C", "C", "C", "C", "C", "C", "C", "Zr", "Zr", "Zr", "Zr", "Zr", "Zr", "Zr", "Zr", "Zr", "Zr", "Zr", "Zr", "C", "C", "C", "C", "C", "C", "C", "C", "C", "C", "C", "C", "Zr", "Zr", "Zr", "Zr", "Zr", "Zr", "Zr", "Zr", "Zr", "Zr", "Zr", "Zr", "C", "C", "C", "C", "C", "C", "C", "C", "C", "C", "C", "C"], "cartesian_positions_angstrom": [[-7.6, -6.569, -16.891], [-1.349, 3.076, -16.882], [-5.498, -0.536, -16.878], [-6.546, -3.556, -16.89], [-4.473, 2.475, -16.882], [-2.375, 0.053, -16.874], [-8.644, -1.15, -16.861], [-7.592, 1.857, -16.881], [-6.544, 4.88, -16.852], [-2.392, 8.471, -16.856], [-3.414, -2.954, -16.856], [-3.433, 5.486, -16.856], [-7.949, -4.756, -15.42], [-2.722, 1.843, -15.419], [-7.942, 3.693, -15.402], [-3.772, -1.165, -15.402], [-6.927, -1.726, -15.372], [-1.668, 4.872, -15.407], [-5.856, 1.267, -15.378], [-0.618, -0.547, -15.386], [-4.836, -4.144, -15.389], [-8.964, 0.66, -15.389], [-4.841, 4.256, -15.383], [-3.762, 7.275, -15.361], [-9.324, 2.453, -14.218], [-5.131, -2.345, -14.19], [-6.235, -5.363, -14.186], [-8.303, -2.982, -14.177], [-4.081, 0.687, -14.194], [-0.991, 1.267, -14.172], [-3.108, 3.694, -14.178], [-7.243, 0.03, -14.152], [-6.197, 3.083, -14.145], [-2.042, 6.662, -14.082], [-2.033, -1.758, -14.052], [-5.152, 6.114, -14.042], [-2.283, 0.143, -12.292], [-8.531, -1.346, -12.29], [-4.432, 2.384, -12.321], [-6.79, 4.932, -12.284], [-3.657, -2.851, -12.243], [-3.397, 5.308, -12.26], [-2.142, 8.62, -12.237], [-6.596, -3.624, -11.636], [-7.843, -6.584, -11.594], [-1.502, 3.094, -11.598], [-5.117, -0.368, -11.542], [-7.973, 0.828, -11.17], [-3.786, 7.322, -11.082], [-6.422, 2.932, -10.832], [-6.314, -3.556, -9.055], [-2.05, 3.493, -9.064], [-8.303, -7.169, -9.065], [-4.266, -0.06, -9.045], [-8.446, 0.016, -8.771], [-4.153, 7.25, -8.607], [-6.216, 3.636, -8.492], [-2.098, -1.028, -8.075], [-4.08, 2.292, -8.057], [-6.398, 6.119, -8.045], [-8.31, -4.819, -8.042], [-6.312, -1.181, -8.036], [-2.057, 5.814, -8.028], [-8.441, 2.434, -7.994], [-8.341, -4.816, -5.5], [-2.085, 6.019, -5.5], [-6.256, -1.204, -5.5], [-8.341, 2.408, -5.5], [-2.085, -1.204, -5.5], [-4.17, 2.408, -5.5], [-6.256, 6.019, -5.5], [-6.256, -3.612, -4.666], [-8.341, 0.0, -4.666], [-4.17, 0.0, -4.666], [-6.256, 3.612, -4.666], [0.0, 0.0, -4.666], [-2.085, 3.612, -4.666], [-4.17, 7.223, -4.666], [-6.256, -3.612, -2.112], [-8.341, 0.0, -2.112], [-4.17, 0.0, -2.112], [-6.256, 3.612, -2.112], [0.0, 0.0, -2.112], [-2.085, 3.612, -2.112], [-4.17, 7.223, -2.112], [-8.341, -4.816, -1.277], [-2.085, 6.019, -1.277], [-6.256, -1.204, -1.277], [-8.341, 2.408, -1.277], [-2.085, -1.204, -1.277], [-4.17, 2.408, -1.277], [-6.256, 6.019, -1.277], [-8.341, -4.816, 1.277], [-2.085, 6.019, 1.277], [-6.256, -1.204, 1.277], [-8.341, 2.408, 1.277], [-2.085, -1.204, 1.277], [-4.17, 2.408, 1.277], [-6.256, 6.019, 1.277], [-6.256, -3.612, 2.112], [-8.341, 0.0, 2.112], [-4.17, 0.0, 2.112], [-6.256, 3.612, 2.112], [0.0, 0.0, 2.112], [-2.085, 3.612, 2.112], [-4.17, 7.223, 2.112], [-6.256, -3.612, 4.666], [-8.341, 0.0, 4.666], [-4.17, 0.0, 4.666], [-6.256, 3.612, 4.666], [0.0, 0.0, 4.666], [-2.085, 3.612, 4.666], [-4.17, 7.223, 4.666], [-8.341, -4.816, 5.5], [-2.085, 6.019, 5.5], [-6.256, -1.204, 5.5], [-8.341, 2.408, 5.5], [-2.085, -1.204, 5.5], [-4.17, 2.408, 5.5], [-6.256, 6.019, 5.5], [-8.354, -4.802, 8.022], [-8.345, 2.386, 8.021], [-6.232, 6.022, 8.02], [-2.083, 6.017, 8.068], [-2.066, -1.223, 8.082], [-6.276, -1.214, 8.08], [-4.161, 2.427, 8.08], [-8.324, -7.193, 8.816], [-6.231, -3.642, 8.819], [-6.285, 3.605, 8.814], [-4.168, -0.004, 8.86], [-8.355, 0.006, 8.978], [-4.166, 7.201, 8.984], [-2.067, 3.62, 8.986], [-6.358, 4.093, 11.343], [-6.642, -3.947, 11.346], [-9.953, 3.438, 11.35], [-5.236, 7.491, 11.369], [-1.798, 2.553, 11.373], [-7.589, 0.761, 11.371], [-4.181, -0.008, 11.4], [-2.101, 6.008, 11.415], [-8.006, 2.996, 13.104], [-8.013, -5.412, 13.103], [-6.952, 6.01, 13.1], [-3.824, -1.789, 13.271], [-2.819, 1.198, 13.273], [-5.902, 0.569, 13.27], [-3.795, 6.613, 13.281], [-1.767, 4.24, 13.291], [-9.069, -0.042, 13.293], [-2.807, 9.614, 13.284], [-6.96, -2.399, 13.286], [-4.862, 3.595, 13.283], [-8.352, 4.806, 14.357], [-6.253, 2.405, 14.428], [-1.057, 0.578, 14.429], [-5.236, -3.008, 14.428], [-9.419, 1.802, 14.427], [-8.339, -3.603, 14.432], [-5.213, 5.387, 14.434], [-7.317, -0.569, 14.516], [-3.101, 2.985, 14.523], [-4.212, 8.392, 14.517], [-4.182, -0.007, 14.556], [-2.096, 6.009, 14.594], [-9.729, 3.619, 15.914], [-6.635, 4.21, 15.918], [-6.608, -4.24, 15.916], [-5.574, 7.209, 15.954], [-1.398, 2.4, 15.957], [-7.657, 1.198, 15.962], [-4.532, 1.798, 15.983], [-5.569, -1.216, 15.987], [-2.441, -0.608, 15.98], [-2.445, 7.819, 15.99], [-8.7, -1.815, 15.992], [-3.492, 4.806, 15.986], [-8.006, 3.015, 17.278], [-6.957, -2.43, 17.307], [-7.994, -5.429, 17.278], [-2.782, 9.633, 17.307], [-3.84, 6.617, 17.308], [-9.041, -0.005, 17.315], [-1.748, 4.199, 17.312], [-2.788, 1.196, 17.306], [-3.832, -1.821, 17.306], [-6.971, 6.001, 17.276], [-4.89, 3.604, 17.303], [-5.927, 0.594, 17.308], [-1.046, 0.597, 18.687], [-2.096, 6.01, 18.707], [-3.141, 3.001, 18.701], [-4.183, -0.011, 18.706], [-5.225, -3.026, 18.692], [-4.179, 8.423, 18.701], [-5.232, 5.409, 18.687], [-6.274, 2.398, 18.691], [-7.308, -0.618, 18.704], [-8.351, -3.627, 18.692], [-8.352, 4.804, 18.683], [-9.39, 1.802, 18.691], [-9.739, 3.603, 20.087], [-8.699, -1.815, 20.103], [-1.406, 2.397, 20.091], [-2.437, -0.61, 20.091], [-5.567, 7.214, 20.087], [-2.435, 7.818, 20.094], [-3.491, 4.809, 20.092], [-4.53, 1.791, 20.09], [-5.574, -1.22, 20.1], [-6.618, -4.217, 20.087], [-6.617, 4.202, 20.077], [-7.653, 1.191, 20.102]]}}], "notes_on_the_results": {"notes": ["in cell 1 the two interfaces together are rich in the semiconductor's anions, as the search could choose among a face's endings and add atoms; a real contact with fewer to draw on could have another barrier", "at electron barriers under 0.18 eV the Fermi level is inside r²SCAN's own conduction band, whose electrons may hold the barrier up", "a negative interface energy may mean that the two crystals gain by reacting, or may come from where a free chemical potential was put in its range. The barrier is that of the arrangements found, and another search could give a different one", "the search could add or remove atoms at the chemical potentials given, as if from a reservoir, and the interface energy includes what that gained; had the two crystals been their only source, with pure elements left over, the same cells would give 1.03 J/m², or less if those elements reacted in turn", "the calculated gap is 0.2 to 0.4 eV narrower than the measured one"]}, "run_times": ["structure search with the learned potential PET-MAD, 2 runs (125 to 214 atoms): 630 to 1,203 s each on 16 vCPUs (AMD EPYC).", "r²SCAN relaxation in our DFT code (214 atoms): 494 s on 16 vCPUs (AMD EPYC).", "r²SCAN single point in our DFT code (214 atoms): 711 s on 60 vCPUs (Intel Xeon)."]}